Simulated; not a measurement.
{"film": "amorphous CaMgSi₂O₆", "guest": "In", "method": "Plane-wave PAW DFT in our DFT code, at Γ, in fixed periodic cells with one added atom of the guest. Many starts were proposed by a learned potential, and r²SCAN found every structure here, with a cutoff of 330 eV, coarse grids and a held total spin. Energies are single points at those structures, with a free spin and the program's search for lower electronic states, in r²SCAN, r²SCAN+rVV10 and PBEsol at 570 eV, and in HSE06 and DD-PBE0 at 510 eV. (The cutoffs are smooth, and the program's warnings quote their upper ends, 10% higher.) Another method may prefer another site, spin or path than r²SCAN's. DD-PBE0 is PBE0 with 1/ε∞ of exact exchange, here 0.38. A full shell with a wide gap was tested for a magnetic state only in r²SCAN. There is no spin–orbit coupling, and no thermal or zero-point term. A cell's highest filled and lowest empty Kohn–Sham levels are given where they lie at the guest, shifted for its images, which can put them outside the gap.", "cells": "The film is modelled by 6 periodic cells, with no surface, which were chosen from 8 for a low energy, a wide gap and few dangling bonds. First the learned potential PET-MAD-S 1.6 quenched them from the melt at a median rate of about 70 K/ps, with springs to keep hot anions from pairing. r²SCAN, in an earlier build of our DFT code, then aged each by keeping whichever of over 100 local disturbances lowered it, and r²SCAN+rVV10 relaxed it to zero stress. This record uses 2 of them.", "check_against_measurements": "We found no measured energy of solution or charge level to check these against. Ten ions' bonds in silica, two silicate glasses and As₂Se₃ were a mean of 3.7% from those in X-ray absorption, and mostly too long, which missed our mark of 3%. The measured ions have compensating charges nearby, which these lack, and six are in a glass of another composition.", "known_errors": "Cells scatter by a median 0.14 eV, and in 10 trials another seed's first search moved the stablest energy by a mean of 0.15 eV (each about 6% of a typical one), and at worst by 0.65 eV. In cells four times as large, 9 energies at charge +1 moved by a mean of 0.02 eV (about 1%), 16 at +2 by 0.10 eV (2%), and 10 at higher charges by 0.25 eV (5%), and at worst by 0.53 eV. About a tenth of charged sites have a potential that is centred away from the guest, and can be further off. VASP's r²SCAN, at the same structures, differed from 21 energies of solution by a mean of 0.04 eV (1.5%). A search twice as hard found a site over 0.1 eV lower for 16 of 81 charges, and ended that much higher for 3. Real films have rarer and deeper sites, and other defects, than a few small cells do, and their density may differ.", "film_alone": {"atoms_in_a_cell": {"Ca": 11, "Mg": 11, "O": 66, "Si": 22}, "density_g_per_cm3": 2.88, "r²SCAN_permittivity_at_Γ_as_a_median_of_three_cells": {"static": 7.91, "optical": 2.63}, "gap_at_Γ_eV": {"r²SCAN": 4.8, "r²SCAN+rVV10": 4.7, "PBEsol": 4.13, "HSE06": 5.9, "DD-PBE0": 7.95}}, "definitions": "An energy of solution is that of moving one atom from its own crystal (tetragonal In, relaxed in each semilocal method on a dense mesh), or from the vacuum, to the lowest site found in a cell. Any electrons go to or from the middle of that method's gap. A real contact sets another Fermi level, and each eV higher adds the charge × 1 eV, so a negative energy needn't mean that the metal dissolves. A charge is the whole cell's, and needn't be the guest's oxidation state. Its images are corrected by Kumagai and Oba's scheme. Charges from 0 to +3 were tried. A learned potential relaxed over 100 starts in a cell, in its voids and its bonds, and at each charge r²SCAN relaxed the lowest few and some others. In cell 1 r²SCAN also started from low sites found there for Ag, Ru and La. In cell 2 r²SCAN also started from low sites found there for Mo, Ag and Co. The guest replaces no atom, so a slow reaction with the film could end lower. A charge has values only if r²SCAN leaves no loose electron, hole or spin in the film in at least half of the cells, though the film's own bonds may take up or give a pair of electrons. A level under 0 or over the gap lies in a band. Two of the film's atoms count as bonded up to 0.33 Å over their covalent radii's sum, unless both are Si, Ge, B or P and they share two or more N, O or C neighbours. A bond is listed as broken or made only if their distance also changes by over 0.5 Å, and a metal's contacts with metals, Si or Ge aren't listed.", "stablest_charge_at_mid-gap": {"r²SCAN": "+3", "r²SCAN+rVV10": "+3", "PBEsol": "+3", "HSE06": "+3", "DD-PBE0": "+3"}, "its_mean_energy_of_solution_eV": {"from_its_crystal": {"r²SCAN": 0.58, "r²SCAN+rVV10": 0.27, "PBEsol": 0.68}, "from_the_free_atom": {"r²SCAN": -1.82, "r²SCAN+rVV10": -2.37, "PBEsol": -2.04, "HSE06": -2.25, "DD-PBE0": -3.08}}, "references'_moments_μB": {"the_free_atom": 1.0}, "mean_charge_levels_over_the_valence_edge_eV": {"r²SCAN": {"+3/+1": 2.53, "+1/0": 4.1}, "r²SCAN+rVV10": {"+3/+1": 2.51, "+1/0": 4.11}, "PBEsol": {"+3/+1": 2.12, "+1/0": 3.87}, "HSE06": {"+3/+1": 3.38, "+1/0": 4.89}, "DD-PBE0": {"+3/+1": 4.71, "+1/0": 6.0}}, "methods_agree_on": {"the_stablest_charge": true, "the_sign_from_its_crystal": true, "the_sign_from_the_free_atom": true}, "by_charge": {"+2": {"mean_from_its_crystal_eV": {"r²SCAN": 1.13, "r²SCAN+rVV10": 0.85, "PBEsol": 1.14}, "mean_from_the_free_atom_eV": {"r²SCAN": -1.27, "r²SCAN+rVV10": -1.79, "PBEsol": -1.58, "HSE06": -1.33, "DD-PBE0": -1.84}, "r²SCAN_lowest_sites": {"cell 1": {"charge_correction_in_that_eV": 0.61, "film's_bonds_changed": {"broken": {"Ca–O": 8, "Mg–O": 1}, "made": {"Ca–O": 8, "Mg–O": 1}}, "neighbours_Å": "O 2.24, O 2.24, O 2.27, O 2.41, O 2.49", "guest's_Bader_charge_e": 1.41, "cell's_moment_μB": 1.0, "guest's_Hirshfeld_moment_μB": 0.47, "highest_filled_level": {"over_the_film's_valence_edge_eV": 1.68, "share_on_the_guest": 0.42}, "lowest_empty_level": {"over_the_film's_valence_edge_eV": 2.79, "share_on_the_guest": 0.41}, "atoms_within_3.6_Å_of_the_guest_xyz": "O 0.60 2.10 0.46; O -0.87 -1.91 0.77; O 2.09 -0.56 0.67; O -2.14 0.52 0.97; O 0.31 0.16 2.46; O -0.46 -0.64 -2.79; Si 1.82 -0.42 2.29; Mg -1.49 -0.84 2.61; O -2.84 -0.29 -1.49; Ca -1.03 2.18 2.19; Si -3.36 0.49 -0.15; Ca 1.50 -1.84 -2.56; Si -2.02 -1.10 -2.64; Ca 0.96 2.34 -2.50"}, "cell 2": {"charge_correction_in_that_eV": 0.37, "film's_bonds_changed": {"broken": {"Ca–O": 12, "Mg–O": 8, "Si–O": 4}, "made": {"Ca–O": 15, "Mg–O": 13, "Si–O": 3}}, "guest's_Bader_charge_e": 1.44, "cell's_moment_μB": 1.0, "guest's_Hirshfeld_moment_μB": 0.45, "highest_filled_level": {"over_the_film's_valence_edge_eV": 2.26, "share_on_the_guest": 0.41}, "lowest_empty_level": {"over_the_film's_valence_edge_eV": 3.06, "share_on_the_guest": 0.38}}}}, "+3": {"mean_from_its_crystal_eV": {"r²SCAN": 0.58, "r²SCAN+rVV10": 0.27, "PBEsol": 0.68}, "mean_from_the_free_atom_eV": {"r²SCAN": -1.82, "r²SCAN+rVV10": -2.37, "PBEsol": -2.04, "HSE06": -2.25, "DD-PBE0": -3.08}, "r²SCAN_lowest_sites": {"cell 1": {"charge_correction_in_that_eV": 1.46, "film's_bonds_changed": {"broken": {"Ca–O": 9, "Mg–O": 1}, "made": {"Ca–O": 6, "Mg–O": 1}}, "neighbours_Å": "O 2.12, O 2.13, O 2.16, O 2.17, O 2.26, O 2.39", "guest's_Bader_charge_e": 2.01, "cell's_moment_μB": 0, "atoms_within_3.6_Å_of_the_guest_xyz": "O 0.67 2.00 -0.09; O -0.78 -1.83 0.75; O -0.22 -0.42 -2.10; O 2.01 -0.65 0.51; O -2.00 0.59 0.87; O 0.42 0.32 2.33; Si 1.95 -0.26 2.13; Mg -1.39 -0.76 2.55; O -2.81 -0.27 -1.51; Si -1.75 -1.00 -2.49; Ca -1.02 2.26 2.19; Si -3.28 0.57 -0.19; Ca 1.02 2.23 -2.56; Ca 1.75 -1.82 -2.49; Si -0.53 -3.41 0.88"}, "cell 2": {"charge_correction_in_that_eV": 1.1, "film's_bonds_changed": {"broken": {"Ca–O": 12, "Mg–O": 7, "Si–O": 4}, "made": {"Ca–O": 15, "Mg–O": 12, "Si–O": 3}}, "neighbours_Å": "O 2.08, O 2.16, O 2.22, O 2.23, O 2.26, O 2.47", "guest's_Bader_charge_e": 2.01, "cell's_moment_μB": 0}}}}, "run_times": ["the guest's starting places, by geometry alone, 2 runs: 12 to 13 s each on 4 vCPUs (Intel Xeon).", "relaxations with a learned potential, and not DFT, 16 runs (111 atoms): 8 to 41 s each on one shared H100.", "relaxations at each charge, in r²SCAN at the searches' cutoff, in our DFT code, 2 runs (111 atoms): 1,075 to 1,119 s each on 8 vCPUs (AMD EPYC).", "relaxations at each charge, in r²SCAN at the searches' cutoff, in our DFT code, 8 runs (111 atoms): 159 to 969 s each on 4 vCPUs (AMD EPYC 9755).", "relaxations of the film with the guest taken out, in r²SCAN at the searches' cutoff, in our DFT code, 6 runs (110 atoms): 177 to 442 s each on 4 vCPUs (AMD EPYC 9755).", "single points in r²SCAN, with the search for lower states, in our DFT code, 6 runs (110 atoms): 103 to 257 s each on 8 vCPUs (AMD EPYC 9755).", "single points in r²SCAN, then r²SCAN+rVV10, then PBEsol, with the search for lower states, in our DFT code, 10 runs (110 to 111 atoms): 50 to 237 s each on 8 vCPUs (AMD EPYC, AMD EPYC 9755, Intel Xeon).", "single points in HSE06, then DD-PBE0, with the search for lower states, in our DFT code, 2 runs (110 atoms): 20 to 23 s each on one H200.", "single points in HSE06, then DD-PBE0, with the search for lower states, in our DFT code, 8 runs (111 atoms): 15 to 23 s each on one H100.", "the free atom in r²SCAN, in our DFT code (1 atoms): 252 s on 8 vCPUs (AMD EPYC).", "the free atom in r²SCAN+rVV10, in our DFT code (1 atoms): 210 s on 8 vCPUs (AMD EPYC).", "the free atom in PBEsol, in our DFT code (1 atoms): 164 s on 8 vCPUs (AMD EPYC).", "the free atom in HSE06, in our DFT code (1 atoms): 143 s on 8 vCPUs (AMD EPYC).", "the free atom in DD-PBE0, in our DFT code (1 atoms): 302 s on 8 vCPUs (AMD EPYC).", "the guest's own crystal, relaxed in r²SCAN, in our DFT code (1 atoms): 46 s on 8 vCPUs (AMD EPYC).", "the guest's own crystal, relaxed in r²SCAN+rVV10, in our DFT code (1 atoms): 32 s on 8 vCPUs (AMD EPYC).", "the guest's own crystal, relaxed in PBEsol, in our DFT code (1 atoms): 26 s on 8 vCPUs (AMD EPYC)."]}